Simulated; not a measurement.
{"material": "amorphous Mg₀.₈Al₀.₂O₁.₁ on 4H-SiC", "family": "amorphous insulators on GaN and silicon carbide", "design": {"channel": "4H-SiC", "host": "Mg", "guest": "Al", "share": 0.2, "nitrogen": 0}, "what": "one cell of amorphous Mg₀.₈Al₀.₂O₁.₁", "formula": "Al12Mg48O66", "method": "Quenched from the melt with the learned potential PET-MAD, which also gave the vibrations, and relaxed with its cell in r²SCAN (our DFT code). The gap with vibrations is from one snapshot, so its difference from the gap at rest is noisy. A gap is at Γ. It passes over one filled level for every 20 anions, and up to as many empty ones that are spread over fewer than ten atoms. The optical permittivity is from r²SCAN in VASP.", "check_against_measurements": {"summary": "Barriers for holes were compared with 18 photoemission values from three groups, mostly of simple oxides on GaN. A change of insulator within one group's values was 0.63 eV off, against 1.03 eV for predicting no change, but among the metal oxides alone it was hardly better than predicting no change. Barriers for electrons failed the same check (1.6 eV off, no better than no change), and oxynitrides, the interface's own dipole and the other properties are unchecked.", "properties": {"barrier for holes": {"bar": "missed, with an error in a change of 0.63 eV, where 0.5 was allowed and predicting no change gives 1.03", "least_change_taken_as_resolved": "0.65 eV"}}, "failed": {"barrier for electrons": "an error in a change of 1.63 eV, against a bar of 0.50 and 1.60 for predicting no change"}}, "known_limit": "Against 12 measured cases on GaN and SiC, ten of this method's conduction edges were within about 0.8 eV, as often high as low. MgO's was about 3 eV too low, and that of an oxide of Al and Ti 1.5 eV too high. So a change in the barrier for electrons between insulators was no better than predicting none.", "caveats": ["By our own rule, a cell is partly crystallised if its cations' strongest Bragg peak is over half a perfect crystal's. Glassy ones have 0.15 to 0.4 of it, and some lie between.", "The hybrid's gaps of these glasses can miss those of real films by about 2 eV either way. Silica's is 9.9 eV against a measured 8.9 (Afanas'ev and Stesmans, 2000), and MgO's barriers on GaN are 2.3 eV for holes and 0.1 for electrons, against a measured 1.2 and 2.8 (Supardan and colleagues, 2019)."], "quench_ps": 14.1, "partly_crystallised": false, "density_g_cm3": 2.918, "optical_permittivity_zz": 2.826, "gap_ev": {"r2scan": 3.578, "hse06": 4.56, "dielectric_dependent_pbe0": 6.281, "dielectric_dependent_pbe0_with_vibrations": 6.13}, "cations": {"Al": {"anions_around": 4.167, "median_bond_angstrom": 1.78}, "Mg": {"anions_around": 4.562, "median_bond_angstrom": 2.02}}, "largest_force_left_ev_angstrom": 0.054, "structure_from_learned_potential": {"lattice_angstrom": [[11.303, 0.0, 0.0], [0.0, 11.303, 0.0], [0.0, 0.0, 11.303]], "sites_fractional": [["O", 0.8897, 0.76, 0.523], ["Mg", 0.695, 0.5414, 0.8471], ["O", 0.4696, 0.6946, 0.657], ["Mg", 0.1393, 0.5065, 0.0673], ["O", 0.1679, 0.9138, 0.9733], ["O", 0.3792, 0.175, 0.6335], ["O", 0.4328, 0.7908, 0.9244], ["O", 0.1659, 0.7362, 0.3192], ["Al", 0.9535, 0.9209, 0.7847], ["Mg", 0.905, 0.5136, 0.975], ["O", 0.704, 0.4654, 0.1818], ["O", 0.7747, 0.1703, 0.788], ["O", 0.7682, 0.4091, 0.9509], ["O", 0.3861, 0.0555, 0.9281], ["Mg", 0.5506, 0.1031, 0.977], ["O", 0.115, 0.4049, 0.4525], ["Mg", 0.6892, 0.6317, 0.1172], ["O", 0.0942, 0.2122, 0.2898], ["Al", 0.1683, 0.1181, 0.1918], ["Mg", 0.1239, 0.5657, 0.3695], ["Al", 0.9936, 0.4624, 0.7629], ["Mg", 0.9899, 0.2677, 0.1389], ["Mg", 0.2127, 0.2467, 0.6803], ["Mg", 0.0678, 0.2666, 0.8968], ["Mg", 0.6956, 0.9411, 0.764], ["Al", 0.4317, 0.0739, 0.7555], ["O", 0.0599, 0.0067, 0.1765], ["Mg", 0.2116, 0.3311, 0.3367], ["Mg", 0.8419, 0.8245, 0.0503], ["Mg", 0.6567, 0.1432, 0.6544], ["O", 0.899, 0.9486, 0.9326], ["O", 0.5485, 0.0544, 0.1495], ["O", 0.5228, 0.1996, 0.8183], ["O", 0.4563, 0.5622, 0.1792], ["Mg", 0.3347, 0.6734, 0.2509], ["O", 0.4284, 0.7219, 0.3935], ["O", 0.0149, 0.3101, 0.7224], ["O", 0.9816, 0.4453, 0.1238], ["O", 0.3118, 0.0745, 0.2036], ["Mg", 0.6603, 0.4492, 0.5804], ["Mg", 0.218, 0.0289, 0.8515], ["O", 0.4, 0.2998, 0.1111], ["O", 0.6926, 0.7698, 0.7738], ["O", 0.7858, 0.0053, 0.1973], ["Mg", 0.8145, 0.9271, 0.5157], ["Mg", 0.4486, 0.1864, 0.2324], ["Mg", 0.8629, 0.6851, 0.6887], ["Mg", 0.1925, 0.4767, 0.5836], ["O", 0.6089, 0.2815, 0.5717], ["Mg", 0.1193, 0.7011, 0.6545], ["O", 0.8306, 0.2744, 0.2057], ["O", 0.6346, 0.8194, 0.5202], ["O", 0.5545, 0.003, 0.6847], ["Mg", 0.8577, 0.44, 0.279], ["O", 0.6748, 0.9928, 0.926], ["Mg", 0.4684, 0.3273, 0.7054], ["O", 0.9533, 0.9743, 0.4001], ["O", 0.3533, 0.2412, 0.3899], ["Mg", 0.5545, 0.975, 0.5028], ["Mg", 0.4164, 0.5984, 0.5247], ["O", 0.9456, 0.8173, 0.201], ["Mg", 0.121, 0.7495, 0.9092], ["Mg", 0.0289, 0.133, 0.4336], ["Mg", 0.6696, 0.3007, 0.8517], ["O", 0.001, 0.7745, 0.7756], ["O", 0.602, 0.6185, 0.9663], ["Mg", 0.7415, 0.2355, 0.4485], ["O", 0.8466, 0.9676, 0.6838], ["Al", 0.7967, 0.1025, 0.9347], ["O", 0.8482, 0.654, 0.0493], ["O", 0.1069, 0.676, 0.0662], ["O", 0.7024, 0.0662, 0.4979], ["O", 0.236, 0.4733, 0.2288], ["O", 0.3115, 0.506, 0.9956], ["O", 0.7993, 0.4241, 0.4506], ["Mg", 0.3467, 0.9068, 0.017], ["O", 0.5166, 0.4769, 0.4586], ["O", 0.1404, 0.8368, 0.5482], ["O", 0.5986, 0.2436, 0.3145], ["Mg", 0.5038, 0.3078, 0.4416], ["Al", 0.3621, 0.4464, 0.1328], ["Mg", 0.8107, 0.6237, 0.4429], ["O", 0.934, 0.1763, 0.9807], ["Al", 0.7455, 0.3474, 0.0886], ["O", 0.2202, 0.2038, 0.8429], ["O", 0.0405, 0.5412, 0.6394], ["O", 0.3814, 0.9875, 0.4467], ["O", 0.6907, 0.2073, 0.0253], ["Mg", 0.0338, 0.0317, 0.0057], ["Mg", 0.3107, 0.2096, 0.9905], ["Al", 0.3239, 0.1251, 0.4925], ["O", 0.1726, 0.1265, 0.5373], ["Mg", 0.3671, 0.7839, 0.7641], ["Al", 0.5806, 0.7611, 0.3835], ["Al", 0.6202, 0.7213, 0.643], ["Mg", 0.9215, 0.1564, 0.6874], ["O", 0.229, 0.6762, 0.7914], ["O", 0.6748, 0.6563, 0.3234], ["O", 0.3139, 0.9572, 0.7271], ["Mg", 0.6986, 0.1571, 0.2044], ["Al", 0.9264, 0.9607, 0.2493], ["Mg", 0.9571, 0.3804, 0.5234], ["O", 0.2447, 0.6172, 0.5128], ["Mg", 0.4026, 0.9432, 0.2734], ["O", 0.9074, 0.2129, 0.5215], ["O", 0.5713, 0.8975, 0.3121], ["Mg", 0.022, 0.8039, 0.4205], ["Mg", 0.2732, 0.7846, 0.4563], ["O", 0.1462, 0.2012, 0.0605], ["Al", 0.6439, 0.9334, 0.1804], ["Mg", 0.9657, 0.6483, 0.1743], ["O", 0.0809, 0.4551, 0.8964], ["O", 0.6711, 0.8116, 0.0937], ["Mg", 0.439, 0.6332, 0.0023], ["Mg", 0.2515, 0.5077, 0.8331], ["O", 0.8695, 0.5461, 0.8014], ["O", 0.0613, 0.0321, 0.7594], ["Mg", 0.1444, 0.8232, 0.1599], ["Mg", 0.5841, 0.5075, 0.3002], ["Mg", 0.1689, 0.978, 0.6281], ["O", 0.719, 0.6088, 0.6021], ["O", 0.2985, 0.4057, 0.6964], ["O", 0.9512, 0.5838, 0.3343], ["Mg", 0.607, 0.7903, 0.9315], ["O", 0.3298, 0.8249, 0.1666], ["O", 0.6029, 0.4305, 0.7532]]}, "structure_after_r2scan": {"lattice_angstrom": [[11.181, 0.11, -0.095], [0.11, 11.416, -0.052], [-0.095, -0.052, 11.353]], "sites_fractional": [["O", 0.8925, 0.7558, 0.5293], ["Mg", 0.6901, 0.5415, 0.8478], ["O", 0.4636, 0.7019, 0.651], ["Mg", 0.1397, 0.5062, 0.066], ["O", 0.1684, 0.9174, 0.9718], ["O", 0.377, 0.1757, 0.6347], ["O", 0.4278, 0.795, 0.9274], ["O", 0.1652, 0.7367, 0.322], ["Al", 0.955, 0.9237, 0.7879], ["Mg", 0.9057, 0.515, 0.9718], ["O", 0.7072, 0.4691, 0.1808], ["O", 0.778, 0.1737, 0.786], ["O", 0.7682, 0.4127, 0.9502], ["O", 0.386, 0.0601, 0.9278], ["Mg", 0.5526, 0.1082, 0.9744], ["O", 0.1122, 0.4024, 0.4532], ["Mg", 0.6906, 0.6352, 0.1167], ["O", 0.0956, 0.2096, 0.2888], ["Al", 0.1725, 0.1133, 0.1946], ["Mg", 0.1255, 0.5618, 0.3662], ["Al", 0.9922, 0.4655, 0.7593], ["Mg", 0.9943, 0.2689, 0.1375], ["Mg", 0.2107, 0.249, 0.679], ["Mg", 0.0601, 0.2683, 0.8909], ["Mg", 0.6945, 0.9397, 0.7666], ["Al", 0.429, 0.0755, 0.7567], ["O", 0.0634, 0.0034, 0.182], ["Mg", 0.2099, 0.3296, 0.3362], ["Mg", 0.8426, 0.8266, 0.0449], ["Mg", 0.6509, 0.1433, 0.6587], ["O", 0.9033, 0.9538, 0.9345], ["O", 0.5553, 0.0603, 0.1428], ["O", 0.5235, 0.2012, 0.8159], ["O", 0.4537, 0.5611, 0.1809], ["Mg", 0.3322, 0.6721, 0.2536], ["O", 0.4311, 0.7268, 0.3919], ["O", 0.0083, 0.315, 0.7122], ["O", 0.984, 0.4451, 0.1212], ["O", 0.3169, 0.0647, 0.2067], ["Mg", 0.6635, 0.4481, 0.5793], ["Mg", 0.2154, 0.0319, 0.8512], ["O", 0.3981, 0.2969, 0.1139], ["O", 0.688, 0.7699, 0.7746], ["O", 0.7879, 0.0071, 0.2017], ["Mg", 0.8132, 0.9232, 0.5185], ["Mg", 0.4507, 0.1787, 0.2319], ["Mg", 0.8562, 0.689, 0.694], ["Mg", 0.1949, 0.4787, 0.5809], ["O", 0.6091, 0.2814, 0.5704], ["Mg", 0.1107, 0.7057, 0.6665], ["O", 0.8344, 0.2773, 0.203], ["O", 0.6354, 0.8209, 0.52], ["O", 0.5522, 0.0024, 0.688], ["Mg", 0.8614, 0.44, 0.2818], ["O", 0.6788, 0.9998, 0.9241], ["Mg", 0.4677, 0.3274, 0.703], ["O", 0.9557, 0.9667, 0.402], ["O", 0.3536, 0.239, 0.3908], ["Mg", 0.5516, 0.9745, 0.5094], ["Mg", 0.4244, 0.5975, 0.5191], ["O", 0.9469, 0.8175, 0.194], ["Mg", 0.125, 0.7528, 0.9146], ["Mg", 0.0285, 0.1276, 0.4283], ["Mg", 0.671, 0.3031, 0.8512], ["O", 0.9978, 0.7764, 0.7842], ["O", 0.5964, 0.6194, 0.9678], ["Mg", 0.7368, 0.223, 0.4495], ["O", 0.844, 0.9633, 0.6861], ["Al", 0.7986, 0.1066, 0.9317], ["O", 0.8473, 0.656, 0.0444], ["O", 0.1097, 0.6751, 0.0671], ["O", 0.6991, 0.0624, 0.5047], ["O", 0.2347, 0.4698, 0.2282], ["O", 0.3107, 0.5033, 0.9961], ["O", 0.8051, 0.4279, 0.4538], ["Mg", 0.3469, 0.9139, 0.0236], ["O", 0.5221, 0.476, 0.4524], ["O", 0.1447, 0.8297, 0.5564], ["O", 0.6028, 0.2382, 0.315], ["Mg", 0.5056, 0.3093, 0.4363], ["Al", 0.3625, 0.4442, 0.1336], ["Mg", 0.8138, 0.62, 0.4467], ["O", 0.9351, 0.1794, 0.9796], ["Al", 0.7493, 0.352, 0.0869], ["O", 0.2139, 0.206, 0.8408], ["O", 0.0496, 0.5462, 0.6465], ["O", 0.3801, 0.9881, 0.4511], ["O", 0.692, 0.2146, 0.0217], ["Mg", 0.0369, 0.0358, 0.0116], ["Mg", 0.3084, 0.2122, 0.9883], ["Al", 0.3235, 0.1265, 0.4932], ["O", 0.1708, 0.1253, 0.5352], ["Mg", 0.3642, 0.7875, 0.766], ["Al", 0.5838, 0.7658, 0.3812], ["Al", 0.616, 0.7247, 0.641], ["Mg", 0.9199, 0.1514, 0.6818], ["O", 0.2305, 0.6771, 0.7957], ["O", 0.6773, 0.6591, 0.3222], ["O", 0.3129, 0.9603, 0.7285], ["Mg", 0.7025, 0.1609, 0.197], ["Al", 0.929, 0.9566, 0.2506], ["Mg", 0.9582, 0.3679, 0.5269], ["O", 0.2536, 0.6041, 0.4962], ["Mg", 0.3957, 0.9306, 0.2836], ["O", 0.9057, 0.2049, 0.5162], ["O", 0.5711, 0.8991, 0.3082], ["Mg", 0.0231, 0.7986, 0.4268], ["Mg", 0.2735, 0.7733, 0.4628], ["O", 0.1486, 0.1903, 0.0617], ["Al", 0.6451, 0.9378, 0.1799], ["Mg", 0.965, 0.6487, 0.1724], ["O", 0.0781, 0.4528, 0.8944], ["O", 0.6713, 0.8165, 0.0914], ["Mg", 0.4317, 0.6379, 0.0071], ["Mg", 0.2489, 0.5077, 0.8328], ["O", 0.8658, 0.5473, 0.798], ["O", 0.0593, 0.0328, 0.7533], ["Mg", 0.1422, 0.8211, 0.1635], ["Mg", 0.5874, 0.5125, 0.298], ["Mg", 0.1706, 0.9779, 0.6246], ["O", 0.7134, 0.6102, 0.6008], ["O", 0.2969, 0.4046, 0.6976], ["O", 0.9516, 0.5866, 0.3317], ["Mg", 0.6023, 0.7876, 0.9321], ["O", 0.3281, 0.8195, 0.1658], ["O", 0.6024, 0.4307, 0.7506]]}, "run_times": ["r²SCAN and HSE06 on the channel's crystal in our DFT code (8 atoms): 8 s on 16 vCPUs (Intel Xeon).", "melt, quench and vibrations of the glass with PET-MAD, 6 runs (126 atoms): 2,616 to 4,400 s each on 4 vCPUs (AMD EPYC).", "r²SCAN relaxation of the glass in our DFT code, 6 runs (126 atoms): 61 to 354 s each on 16 vCPUs (AMD EPYC, Intel Xeon).", "levels of the glass in our DFT code, once with HSE06 and twice with dielectric-dependent PBE0, 6 runs (126 atoms): 252 to 393 s each on 16 vCPUs (AMD EPYC, Intel Xeon).", "melt and quench of the insulator on the channel with PET-MAD, 10 runs (306 atoms): 927 to 3,823 s each on 16 vCPUs (AMD EPYC, Intel Xeon).", "r²SCAN relaxation of the stack in our DFT code, 10 runs (402 atoms): 148 to 509 s each on 16 vCPUs (AMD EPYC, Intel Xeon)."]}